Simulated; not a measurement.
{"formula": "MgIn2Te4", "space_group": "I-42m", "property": "electric field gradients and quadrupole couplings", "method": {"name": "r²SCAN+rVV10", "program": "dft", "known_error": "In our tests on 74 crystals, 83 quadrupole couplings of various elements lay typically 10% from the measured ones, and within 25% four times in five, though small ones can be far off."}, "notes": ["The gradients are for atoms at rest. Vzz is the tensor's principal value of largest size. A coupling is the size of eQVzz/h, for the isotope's tabulated quadrupole moment Q (Stone, IAEA, INDC(NDS)-0833, 2021).", "Spin–orbit coupling is left out, which can move the gradients at and beside In and Te. In our tests it moved some heavy elements' by next to nothing, and Bi's in Bi₂Se₃ by over half.", "The remaining notes are on the crystal's structure and ground state.", "Without spin–orbit coupling, a narrow gap in r²SCAN+rVV10 of a compound of Sb, Te, Hg or Tl can be too wide as well as too narrow.", "With spin–orbit coupling a gap in r²SCAN+rVV10 is usually too narrow, so it needn't be nearer the real one than the gap without."], "values": {"sites": {"Mg": {"Vzz_1e21_V_per_m2": 0.2, "asymmetry": 0.0, "isotope": "25Mg", "quadrupole_coupling_size_MHz": 0.965, "highest_NQR_line_MHz": 0.289}, "In": {"Vzz_1e21_V_per_m2": -1.03, "asymmetry": 0.0, "Vzz_axis": "along c", "isotope": "115In", "quadrupole_coupling_size_MHz": 19.2, "highest_NQR_line_MHz": 3.19}, "Te": {"Vzz_1e21_V_per_m2": -32.6, "asymmetry": 0.54}}}, "structure": {"cell": {"a": 6.239, "c": 12.61}, "sites": [["Mg", "2a", 0, 0, 0], ["In", "4d", 0, 0.5, 0.25], ["Te", "8i", 0.227, 0.227, 0.3871]], "relaxed_in": "r²SCAN+rVV10", "starting_structure": "a calculated one from the Materials Project"}, "ground_state": {"method": "r²SCAN+rVV10", "program": "dft", "energy_above_hull_meV_per_atom": 0, "magnetic_order": "none"}, "notes_on_the_results": {"notes": ["By Löwdin's projections, In's p orbital along the axis of Vzz holds 0.59 electrons, and the two across it 0.58 each on average. These counts move charge from anions to cations, so they compare only between sites with like neighbours, and to about 0.03 electron. In our tests an imbalance of under 0.2 electron followed the gradient poorly."]}, "run_times": {"this_property": ["r²SCAN+rVV10 single point with electric field gradients (7 atoms, 147 k-points): 19 s on 4 vCPUs (AMD EPYC).", "r²SCAN+rVV10 single point (7 atoms, 147 k-points): 22 s on 4 vCPUs (AMD EPYC).", "Together these used 2.7 vCPU-minutes."]}}